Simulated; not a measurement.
{"formula": "ErFe2B2", "space_group": "I4/mmm", "property": "Bader charges", "method": {"name": "r²SCAN, with Bader's analysis of the density", "program": "our DFT code", "known_error": "In our tests on ten compounds of lanthanides with 4f in the core, our DFT code's charge on the lanthanide was 0.03 to 0.08 e higher than VASP's, and no other element's differed by more."}, "notes": ["A Bader charge is not an oxidation state: in a salt it's usually smaller, and in an alloy it also counts how the atoms share the space.", "Our own script averages the atoms' charges, and gives any maximum of the density on a bond between two like atoms of a non-metal or metalloid to those atoms.", "Electrons between the atoms, as in an electride, count as an atom's unless the density has a maximum there.", "The remaining notes are on the crystal's structure and ground state.", "Er is calculated as trivalent, with its 4f electrons held in the core, so their moment and levels are left out. Its PAW file is pslibrary's, regenerated with an added f projector that was set by agreement with VASP.", "r²SCAN puts the magnetic metals Cr, Fe and Co too low in energy beside many of their compounds, so one that has been made can seem unstable, most of all where that element is among its competing phases.", "r²SCAN can give a metal moments that are too large, or that the real one lacks, and can choose the wrong order."], "structure": {"cell": {"a": 3.46, "c": 9.474}, "sites": [["Er", "2a", 0, 0, 0], ["Fe", "4d", 0, 0.5, 0.25], ["B", "4e", 0, 0, 0.386]], "relaxed_in": "r²SCAN", "starting_structure": "a measured one from the Crystallography Open Database"}, "values": {"mean_charges_e": {"Er": 1.63, "Fe": 0.13, "B": -0.94}, "mean_basin_volumes_Å3": {"Er": 13.0, "Fe": 11.0, "B": 10.9}}, "ground_state": {"method": "r²SCAN", "program": "our DFT code", "energy_above_hull_meV_per_atom": 46, "magnetic_order_without_4f_moments": "ferromagnetic"}, "run_times": {"this_property": ["Our DFT code, r²SCAN single point with Bader charges (5 atoms, 1,568 k-points, spin-polarised): 54 s on 4 vCPUs (AMD EPYC)."]}}